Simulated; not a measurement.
{"formula": "CeCo2Si2", "space_group": "I4/mmm", "property": "surface energy and work function", "of": {"face": "(0 0 1)", "termination": "half a plane of Ce, with Si at 1.28 Å beneath it as cut"}, "method": {"name": "r²SCAN on a slab", "program": "dft", "known_error": "In our r²SCAN tests on four faces of Fe and Ni, work functions were 0.25 to 1.0 eV too low, and Fe's mean surface energy matched measurement; other magnets' are untested."}, "notes": ["The slab was started in the crystal's magnetic order, and no other was tried at the face.", "Its f electrons can settle in other orbitals than the crystal's, which isn't checked directly. In our tests that moved a metal's surface energy by about 0.1 J/m², and made an oxide's far too high.", "The surface stress is rough: in our test on one face of a metal, it went from 0.8 to 1.9 N/m with the mesh and the thickness.", "The moments are sizes, for each element's outermost atoms, however deep those lie. Each is within a sphere whose radius is about 0.4 of its atom's shortest bond, so a change in that bond at the face changes the value by that alone.", "The cut leaves half of one plane on each side, and a face that ends in a whole plane can have very different values.", "The cut breaks 24.9 Ce–Co (3.11 Å), 24.9 Ce–Si (3.11 Å) and 6.2 Si–Si (2.57 Å) bonds per nm², for the two new faces together.", "The slab is bare and stoichiometric. A learned potential (PET-OMat) chose its cut and starting positions, from which r²SCAN relaxed it. A reconstruction may have been missed, and no other thickness was tried.", "The remaining notes are on the crystal's structure and ground state.", "r²SCAN leaves the 4f electron of trivalent Ce at the Fermi level, which can make an insulator a metal. A partly filled 4f shell has several states in r²SCAN, and a calculation can end in one that is up to 0.1 eV per atom above the lowest.", "r²SCAN can give a metal moments that are too large, or that the real one lacks, and can choose the wrong order."], "caution": "Some of these results are doubtful; see the notes after them.", "structure": {"cell": {"a": 4.011, "c": 9.487}, "sites": [["Ce", "2a", 0, 0, 0], ["Co", "4d", 0, 0.5, 0.25], ["Si", "4e", 0, 0, 0.3648]], "relaxed_in": "r²SCAN", "starting_structure": "a measured one from the Crystallography Open Database", "slab": {"atoms": 30, "thickness_A": 14.2, "surface_cell": {"a": 4.01, "b": 8.02, "gamma": 90.0}}}, "values": {"surface_energy_J_per_m2": 1.71, "work_function_eV": 2.34, "tensile_surface_stress_averaged_over_directions_N_per_m": 0.8, "outer_atoms_move_out_from_slab_middle_A": {"Ce": -0.27}, "moment_within_spheres_of_topmost_atoms_μB": {"Ce": 0.96, "Co": 0.77}, "their_moment_within_spheres_in_the_crystal_μB": {"Ce": 0.69, "Co": 0.73}}, "ground_state": {"method": "r²SCAN", "program": "dft", "energy_above_hull_meV_per_atom": 0, "magnetic_order": "ferrimagnetic"}, "notes_on_the_results": {"notes": ["Those differ slightly, which adds to the error of any difference between the runs, and can by itself fail a check.", "Another cut of this face gives 1.61 J/m², as the mean of its two sides.", "The remaining notes are on the crystal's structure and ground state.", "Learned potentials relaxed some other structures of this formula and put them higher, and DFT didn't calculate them, so one may still be lower."]}, "run_times": {"this_property": ["The learned potential PET-OMat, first guess at the structure, which DFT may not use (5 atoms): 7 s on 4 vCPUs (AMD EPYC).", "The learned potential PET-OMat, screening and relaxations of candidate slabs, 3 runs (at most 96 atoms): from 28 s (1 face) to 2.4 min (12 faces) on 16 vCPUs (AMD EPYC), summing to 3.8 min.", "r²SCAN relaxation in a fixed cell, 3 runs (spin-polarised, cell with vacuum): from 22 s (15 atoms, 81 k-points, 4 steps) to 3.4 min (25 atoms, 45 k-points, 10 steps) on 16 vCPUs (AMD EPYC), summing to 5.0 min.", "r²SCAN single point, 7 runs (spin-polarised): from 31 s (15 atoms, 196 k-points, cell with vacuum) to 2.2 min (25 atoms, 98 k-points, cell with vacuum) on 16 vCPUs (AMD EPYC), summing to 7.7 min.", "r²SCAN single point, 2 runs (5 atoms, spin-polarised): 24 s (14×14×14 k-mesh) and 2.5 min (2,646 k-points) on 4 vCPUs (AMD EPYC).", "r²SCAN relaxation in a fixed cell, 2 runs (30 atoms, spin-polarised, cell with vacuum): 14 min (45 k-points, 6 steps) and 22 min (36 k-points, 7 steps) on 16 vCPUs (AMD EPYC).", "r²SCAN single point, with its SCF unconverged (30 atoms, 84 k-points, spin-polarised, cell with vacuum): 18 min on 16 vCPUs (AMD EPYC).", "r²SCAN single point (30 atoms, 84 k-points, spin-polarised, cell with vacuum): 50 min on 32 vCPUs (AMD EPYC).", "Together these used 46 vCPU-hours.", "These runs were for 5 cuts of its faces together."]}}